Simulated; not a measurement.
{"formula": "Sr8IrGa2", "space_group": "C2/m", "property": "orbital make-up of the electronic states", "method": {"name": "r²SCAN, with Löwdin's projections of the states", "program": "our DFT code", "known_error": "In our tests on 61 crystals, our DFT code and VASP agreed within 0.05 eV on a centre and 1 point on a share nine times in ten, but another choice of orbitals often changes a share by 10 to 60% of itself, and typically moves a centre by 0.1 eV, or by 0.3 for an early metal's d and 0.7 for a metal's p."}, "notes": ["Our DFT code projects the states on free atoms' orbitals, made orthogonal by Löwdin's method, and our own script averages over energy, so counts and shares are approximate.", "A shell's centre is the mean energy of the middle 80% of its filled states, over all its element's atoms, and its marks are the means around their 10% and 90% points. Its count includes its share of the bonds, so a formally empty shell has one too.", "Energies are from the Fermi level, and states are counted down to −12 eV, or −17 for Ga 4s and Ga 4p. A shell may have gaps between its marks, so its centre is a mean and needn't be a level. Weight in a distant band can pull a mark far out, and the centre too.", "Densities of states are of both spins, and are converged to about 5%, except beside narrow peaks and in dips. Those at the Fermi level are averaged over about 0.1 eV, so beside a steep edge they take in its tail.", "The rest of the states lies in shells that aren't named, such as most elements' outer s, or in no orbital, as between the atoms. Most metals' empty p shells aren't projected on, so their neighbours' counts and shares take in part of that weight.", "The empty d shell of Sr is projected on for the shares, and not for the counts.", "The d shell of Sr is wide enough to take in part of the neighbours' states, so its weight at the Fermi level can be too high.", "These states are calculated without spin–orbit coupling, which would split Ir 5d."], "structure": {"cell": {"a": 19.716, "b": 5.592, "c": 7.527, "beta": 106.47}, "sites": [["Sr", "4i", 0.0913, 0, 0.4104], ["Sr", "4i", 0.1542, 0, 0.9553], ["Sr", "4i", 0.2867, 0, 0.6921], ["Sr", "4i", 0.4685, 0, 0.1935], ["Ir", "2a", 0, 0, 0], ["Ga", "4i", 0.3141, 0, 0.2842]], "relaxed_in": "r²SCAN", "starting_structure": "a calculated one from the Alexandria database"}, "values": {"filled_shells": {"Ir 5d": {"electrons_per_atom": 8.8, "centre_eV": -1.63, "lower_mark_eV": -1.9, "upper_mark_eV": -1.3}, "Ga 4s": {"electrons_per_atom": 1.7, "centre_eV": -5.54, "lower_mark_eV": -5.9, "upper_mark_eV": -3.6}, "Ga 4p": {"electrons_per_atom": 3.6, "centre_eV": -0.85, "lower_mark_eV": -1.9, "upper_mark_eV": -0.2}}, "states_at_the_fermi_level_per_eV_per_atom": 0.87, "mean_states_per_eV_per_atom_in_ranges_from_the_fermi_level": {"−1.5 to 0 eV": 0.78, "−0.3 to 0 eV": 0.9, "0 to 0.3 eV": 0.7, "0 to 1.5 eV": 0.74}, "shares_at_the_fermi_level_percent": {"Sr 4d": 62, "Ga 4p": 20, "Ir 5d": 2, "the rest": 15}, "states_at_the_fermi_level_per_eV_per_atom_of_its_element": {"Sr 4d": 0.74, "Ir 5d": 0.23, "Ga 4s": 0.019, "Ga 4p": 0.98}}, "ground_state": {"method": "r²SCAN", "program": "our DFT code", "energy_above_hull_meV_per_atom": 99, "magnetic_order": "none"}, "notes_on_the_results": {"notes": ["Within 1.5 eV of the Fermi level the density of states, per eV and atom and averaged over about 0.1 eV, is highest (1.79) at the lower end of that range. Within 1.5 eV of the Fermi level it is lowest (0.36) at −1.05 eV."]}, "run_times": {"this_property": ["Our DFT code, r²SCAN single point with density of states, 2 runs (11 atoms, 245 k-points, 1,296-point k-mesh for the density of states): 61 s to 2.3 min each on 16 vCPUs.", "Of these, the runs added for the analysis of the shells (methods run: r²SCAN) used 37 vCPU-minutes.", "Of these, the runs added for the analysis of the Fermi level (methods run: r²SCAN) used 16 vCPU-minutes.", "A calculation may also rest on runs that weren't added for it."]}}